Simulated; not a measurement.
{"step": "Ru(cyclo[C(CH2CH2)CHCHCHCH])* → Ru* + cyclo[C(CH2CH2)CHCHCHCH]*", "face": "Ru(10-11)", "about": "Part of a network of reactions for the thermal atomic layer deposition of Ru on itself. The slab was cut from the crystal at rev-vdW-DF2's lattice (a = 2.711, c = 4.276 Å), and is 6.5 Å thick, with its lowest 50% of atoms held. In rev-vdW-DF2 its surface energy is 10% above that of the lowest face that was tried, (0001). In rev-vdW-DF2's tests of this slab with Cl, CO and an adatom, a finer k-mesh than the energies' moved an energy of adsorption by up to 0.02 eV (1.0%), a wider cell (where the site was the same) by 0.008 eV (0.4%), and more held layers by 0.09 eV (4.8%), where the percentages are of those energies' mean size.", "method": "Plane-wave PAW DFT in our DFT code. rev-vdW-DF2 made the structures and vibrations, from starts that learned potentials proposed, and r²SCAN+rVV10, optB88-vdW and RPBE are single points on those structures. optB88-vdW is close kin to rev-vdW-DF2, so their agreement shows little, and RPBE has no dispersion, so it binds large fragments too weakly. A star marks what is adsorbed. Each fragment is alone in its cell on a clean face, where a film that grows is crowded and rough. Energies are electronic, with no zero-point energy unless they say so. The slab is Ru56, with its lowest 28 atoms held, in a cell of 0.93 nm² by 25 Å, with a dipole correction. Its k-mesh is 2×2 shifted for structures and 3×3 for energies, which are extrapolated from a Gaussian smearing of 0.2 eV. Each energy had a search for lower electronic states. rev-vdW-DF2's also tested for a magnet, and the other methods have spin only where it found one. Wavenumbers are with the slab held still, so by the reduced mass the stretch of a bond to one of its atoms is too low, by up to about half where that atom is much the lighter. Reactants and products are each at their lowest found, and apart, from runs that aren't among those timed here. Atoms count as bonded within 1.22 times the sum of their covalent radii plus 0.1 Å, and hollows of different stacking aren't told apart.", "search": "The learned potential PET-MAD began 64 scans, and refined the lowest, which it also tried at 24 other places. Another learned potential climbed from 32 copies of the lowest tops. DFT tried 2 of the lowest paths, and a lower one may exist. Moves between sites and conformers are taken to be faster than the step. One calculator jumped between all these structures, which is the likely cause of any warning on its trajectory's energy.", "known_errors": ["Against 15 barriers of small molecules on Ru, Rh, Ir and NiAl, derived from measurements (three are those of functionals that match molecular beams, one of them RPBE), the mean absolute error was 0.41 eV (46% of the mean size) in rev-vdW-DF2, 0.50 (55%) in r²SCAN+rVV10, 0.35 (39%) in optB88-vdW and 0.16 (18%) in RPBE. On average rev-vdW-DF2 put the 7 from the gas 0.56 eV (77%) too low, the 5 splittings on the surface 0.29 eV (31%) too low and the 3 recombinations 0.28 eV (22%) too high. In rev-vdW-DF2, 29 differences between them of over 0.2 eV (0.87 on average) were 58% off, and 86% had the right sign. So rev-vdW-DF2 missed our pass mark (0.2 eV and 25%, with differences under 50% off and 85% right in sign). RPBE met it. Trends between faces are barely tested. No measured case had a halogen, a precursor or a large ligand, or was on Mo or a silicide.", "In all 26 whole reactions that were checked against tabulated enthalpies (of metal halides, carbonyls and RuO₄), all four methods put the way from the gaseous precursor to the film too far uphill, by a mean 1.6 to 1.9 eV a molecule (47% to 57% of the mean size). Their spread doesn't show this error, and how it's shared among the steps is unknown.", "A random 162 steps were searched again on PET-MAD alone, about three times as hard and from another seed. In rev-vdW-DF2 its top was over 0.1 eV lower (about 14% of a typical barrier) in 24, and that much higher in 11. Only 10 of the lower ones were converged saddles that lead to the products, and those were at most 0.5 eV lower.", "As a test of the program alone, VASP made r²SCAN+rVV10 single points on the same structures for 1099 steps of smaller fragments without spin. Its barriers differed from our DFT code's by a mean 0.004 eV (0.6% of their mean size), and by at most 0.03."], "outcome": "The top is a saddle that was converged on DFT's forces, with a negative curvature along its mode. DFT relaxations from its two sides gave the structures before and after it. Those could stop at 0.05 eV/Å, so either may be a shelf and no true minimum. It's the highest point of a path of several stages, not all of which DFT followed.", "top_above_the_reactants_eV": {"rev-vdW-DF2": 1.4, "r²SCAN+rVV10": 1.47, "optB88-vdW": 1.49, "RPBE": 2.04, "range": "0.64 eV, 40% of their mean size (0.09 eV without RPBE)"}, "reaction_energy_eV": {"rev-vdW-DF2": -0.2, "r²SCAN+rVV10": -0.19, "optB88-vdW": -0.07, "RPBE": 0.38, "range": "0.58 eV, 276% of their mean size (0.13 eV without RPBE)", "signs": "differ, but only by RPBE's"}, "rates": {"about": "By transition-state theory, at kT/h over the highest in free energy of the top and the two sides, with no tunnelling, diffusion or count of equivalent paths. Where two fragments meet, a constant is per site, and is to be multiplied by both coverages. The adsorbate's atoms vibrate harmonically on a rigid slab, with imaginary modes and those under 50 cm⁻¹ raised to that, which understates the entropy of what is loosely bound.", "°C": [200, 300, 400], "forward": {"rev-vdW-DF2_zero_point_change_to_the_top_eV": -0.11, "rev-vdW-DF2_prefactor_over_the_top_at_300_°C_per_s": "8.7e+11", "log10_rate_constant_per_s": {"rev-vdW-DF2": [-1.8, 0.6, 2.3], "r²SCAN+rVV10": [-2.6, 0.0, 1.8], "optB88-vdW": [-2.8, -0.2, 1.6], "RPBE": [-8.7, -5.1, -2.5], "range": [6.9, 5.7, 4.8], "range_without_RPBE": [1.0, 0.8, 0.7]}}, "backward": {"rev-vdW-DF2_zero_point_change_to_the_top_eV": -0.03, "rev-vdW-DF2_prefactor_over_the_top_at_300_°C_per_s": "2.2e+12", "log10_rate_constant_per_s": {"rev-vdW-DF2": [-4.3, -1.4, 0.7], "r²SCAN+rVV10": [-5.0, -2.0, 0.2], "optB88-vdW": [-3.9, -1.1, 0.9], "RPBE": [-5.0, -2.0, 0.2], "range": [1.1, 0.9, 0.7], "range_without_RPBE": [1.1, 0.9, 0.7]}}}, "in_rev-vdW-DF2": {"apart": {"Ru(cyclo[C(CH2CH2)CHCHCHCH])*": "Ru to 4 Ru; C to 2 Ru; H to 1 Ru", "Ru*": "Ru to 4 Ru", "cyclo[C(CH2CH2)CHCHCHCH]*": "C to 2 Ru (×3); H to 1 Ru; C to 1 Ru (×3)"}, "along_the_path": {"before": {"eV_against_the_top_on_the_structures_mesh": -0.8, "parting_Ru1–C15_Å": 2.15, "bonded": "Ru to 4 Ru; C to 2 Ru (×3); H to 1 Ru; C to 1 Ru (×3)"}, "top": {"eV_against_the_top_on_the_structures_mesh": 0.0, "parting_Ru1–C15_Å": 3.04, "bonded": "Ru to 2 Ru; C to 2 Ru (×2); H to 1 Ru; C to 1 Ru (×4)"}, "after": {"eV_against_the_top_on_the_structures_mesh": -1.49, "parting_Ru1–C15_Å": 4.29, "bonded": "Ru to 4 Ru; C to 2 Ru (×3); H to 1 Ru; C to 1 Ru (×3)"}}, "at_the_top": {"bonds_to_the_slab_Å": {"Ru1–Ru(s)": [2.27, 2.29], "C2–Ru(s)": [2.17, 2.38], "H4–Ru(s)": [1.99], "C8–Ru(s)": [2.2], "C9–Ru(s)": [2.15], "C11–Ru(s)": [2.31, 2.5], "C13–Ru(s)": [2.24], "C15–Ru(s)": [2.19]}, "own_bonds_Å": {"C2–H4": 1.16, "C2–C5": 1.53, "C5–C8": 1.51, "C8–C9": 1.49, "C9–C11": 1.47, "C11–C13": 1.46, "C8–C15": 1.49, "C13–C15": 1.48}, "bader_charge_e": -0.79, "bader_charges_e": {"Ru1": 0.01, "C2": -0.26, "C5": 0.06, "C8": -0.11, "C9": -0.14, "C11": -0.15, "C13": -0.15, "C15": -0.16}, "work_function_eV": {"clean": 5.2, "with_it": 3.98}, "d_band_centre_of_the_bonded_atoms_when_clean_eV": -1.38, "largest_move_of_a_slab_atom_Å": 0.17, "wavenumbers_cm-1": "90i 79 118 130 136 213 254 271 286 350 359 392 435 507 526 574 679 728 733 771 772 842 870 885 925 945 948 1006 1022 1086 1092 1146 1190 1215 1247 1258 1278 1315 1362 1384 2392 2795 2827 2923 2927 3010 3076 3088", "structure_Å": "Ru1 0.00 0.00 1.63; C2 3.43 2.40 1.89; H3 4.23 1.85 2.42; H4 3.86 3.47 1.95; C5 2.09 2.40 2.62; H6 1.74 1.35 2.72; H7 2.20 2.79 3.66; C8 1.06 3.22 1.88; C9 1.25 4.69 1.83; H10 2.09 5.15 2.37; C11 -0.07 5.33 1.90; H12 -0.19 6.33 2.32; C13 -1.09 4.29 2.03; H14 -2.01 4.44 2.59; C15 -0.40 2.98 2.04; H16 -0.73 2.23 2.78; Ru(s) 1.32 -0.17 -0.24; Ru(s) -1.57 -0.19 0.00; Ru(s) 3.53 3.89 0.03; Ru(s) 3.47 1.24 0.06; Ru(s) 1.17 2.59 -0.23; Ru(s) 1.23 5.27 -0.24; Ru(s) -1.48 5.31 0.07; Ru(s) -1.46 2.54 0.17"}}, "run_times": ["a search for a fragment's poses with the learned potential PET-MAD (72 atoms): 1,174 s on 16 vCPUs (Intel Xeon).", "a search for a step's saddles with the learned potential PET-MAD (72 atoms): 2,903 s on 16 vCPUs (AMD EPYC).", "rev-vdW-DF2 search for a saddle and its ends in our DFT code, with the learned potential PET-MAD choosing the steps (72 atoms): 589 s on 16 vCPUs (AMD EPYC).", "rev-vdW-DF2 relaxation of a slab in our DFT code (56 atoms): 27 s on 16 vCPUs (AMD EPYC).", "rev-vdW-DF2 single point on a slab in our DFT code, with a search for lower electronic states, 3 runs (56 to 72 atoms): 19 to 386 s each on 16 vCPUs (AMD EPYC).", "r²SCAN+rVV10 single point on a slab in our DFT code, with a search for lower electronic states, 2 runs (56 to 72 atoms): 107 to 203 s each on 16 vCPUs (AMD EPYC).", "optB88-vdW single point on a slab in our DFT code, with a search for lower electronic states, 2 runs (56 to 72 atoms): 38 to 68 s each on 16 vCPUs (AMD EPYC, Intel Xeon).", "RPBE single point on a slab in our DFT code, with a search for lower electronic states, 2 runs (56 to 72 atoms): 29 to 126 s each on 16 vCPUs (AMD EPYC, Intel Xeon).", "searches for saddles and their ends with a learned potential, and not DFT (72 atoms): 32 s on one shared H100.", "rev-vdW-DF2 force constants of an adsorbate by finite differences in our DFT code, 3 runs (72 atoms): 318 to 1,040 s each on 16 vCPUs (AMD EPYC, Intel Xeon)."]}